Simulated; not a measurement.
{"formula": "Rb3PaSb3Se8", "space_group": "R-3m", "property": "relaxed structure and formation energy", "method": {"name": "r²SCAN+rVV10", "program": "dft", "known_error": "On compounds of Pa to Cm in our tests, with or without rVV10, it missed over 50 measured formation enthalpies by 0.07 to 0.08 eV per atom and 147 volumes by 2.2% on average. Its competing phases and elements may have used any of our builds. Put on one zero, their energies agreed within 0.13 meV per atom in nine of ten, but about one magnetic run in fifty ended in another state."}, "notes": ["A learned potential took the relaxation's first steps, and DFT finished it. No distortion of lower symmetry was looked for, except any that an order of spins or orbitals brings, so the crystal may be unstable against one.", "The values with spin–orbit coupling rest on a further run, with no atom moved and the spins started along c. All the others leave it out. With Pa to Cm we haven't tested the coupling's effect on the formation energy against measurement, and it can differ much between functionals and between programs.", "The hull is built from a list of measured and predicted phases of these elements, in the same method. Most of those were relaxed by a learned potential and then loosely by DFT, which in a few left the potential's cell as it was.", "In our tests the cohesive energies of Th to Cm missed by up to 1 eV per atom.", "A label such as Se1 counts that element's sites, in the structure's order.", "Our list of phases has no other structure of this formula, so none was compared.", "Few compounds of Pa have been made, so a missing competing phase is likelier than usual.", "A partly filled 5f shell has several states in r²SCAN, and a calculation can end in one that is up to 0.1 eV per atom above the lowest, with another gap and another ranking of the magnetic orders.", "The moments on protactinium are the spins alone, without the orbital moment, which opposes the spin and is usually as large or larger. The real moments on protactinium, and their order, may be quite different, or they may vanish.", "Protactinium has no stable isotope, so this crystal is radioactive.", "With spin–orbit coupling a gap in r²SCAN+rVV10 is usually too narrow, so it needn't be nearer the real one than the gap without.", "r²SCAN+rVV10 can choose the wrong magnetic order, or give one to a crystal that really has none."], "caution": "Some of these results are doubtful; see the notes after them.", "structure": {"cell": {"a": 8.363, "c": 24.105}, "sites": [["Rb", "9d", 0.5, 0, 0.5], ["Pa", "3a", 0, 0, 0], ["Sb", "9e", 0.5, 0, 0], ["Se", "6c", 0, 0, 0.2668], ["Se", "18h", 0.166, 0.834, 0.0653]], "relaxed_in": "r²SCAN+rVV10", "before_relaxation": {"source": "a calculated one from the Alexandria database", "space_group": "R-3m", "cell": {"a": 8.505, "c": 24.428}, "sites": [["Rb", "9d", 0.5, 0, 0.5], ["Pa", "3a", 0, 0, 0], ["Sb", "9e", 0.5, 0, 0], ["Se", "6c", 0, 0, 0.2684], ["Se", "18h", 0.1626, 0.8374, 0.0635]]}}, "values": {"formation_energy_eV_per_atom": -0.951, "energy_above_hull_meV_per_atom": 51, "cohesive_energy_eV_per_atom": 3.58, "band_gap_eV": 0.14, "gap_is_direct": false, "least_direct_gap_eV": 0.38, "density_g_per_cm3": 5.06, "volume_Å3_per_atom": 32.45, "magnetic_order": "ferromagnetic", "kind_of_order_is_decided_in_this_method": false, "net_moment_μB_per_formula_unit": 1.0, "formation_energy_with_spin_orbit_eV_per_atom": -0.945, "band_gap_with_spin_orbit_eV": 0.0, "dimensions_of_bonding": 3, "is_polar": false, "nearest_neighbours_Å": {"Pa–Se": 2.87, "Sb–Se": 2.89, "Rb–Se": 3.41}, "neighbours": {"Rb": "6 Se (2 at 3.41 and 4 at 3.43 Å)", "Pa": "6 Se at 2.87 Å [PaSe₆ octahedron]", "Sb": "6 Se (4 at 2.89 and 2 at 2.90 Å) [SbSe₆ octahedron, angles 87 to 93°]", "Se1": "3 Sb at 2.90 Å and 3 Rb at 3.41 Å", "Se2": "1 Pa at 2.87 Å, 2 Sb at 2.89 Å and 2 Rb at 3.43 Å"}, "lowest_mixture_of_other_formulas": [{"formula": "RbSbSe2", "space_group": "P-1", "share_of_atoms": 0.444, "formation_energy_eV_per_atom": -0.819, "structure_is_from": "the Materials Project"}, {"formula": "RbPaSe3", "space_group": "Cmcm", "share_of_atoms": 0.333, "formation_energy_eV_per_atom": -1.597, "structure_is_from": "our own calculations"}, {"formula": "RbSb3Se5", "space_group": "P2_1/c", "share_of_atoms": 0.2, "formation_energy_eV_per_atom": -0.531, "structure_is_from": "the Materials Project"}, {"formula": "Sb", "share_of_atoms": 0.022}], "energy_above_that_mixture_meV_per_atom": 51}, "notes_on_the_results": {"notes": ["Through its 6 Se, Pa shares edges with 6 Sb. Through its 6 Se, Sb shares edges with 2 Pa and 4 Sb. That count leaves out Rb.", "The formation energy is relative to bcc Rb, tetragonal Pa, rhombohedral Sb and trigonal Se.", "The magnetic order is undecided, since the lowest states are too close to rank with confidence.", "The magnetic order is in doubt, since the runs that ranked the orders may have filled the orbitals differently.", "The band gap runs from the top of the valence bands at the zone-boundary point k = (0.5, 0, 0.5) in the majority spin to the bottom of the conduction bands at the zone-boundary point k = (0, 0, 1.5) in the other. The least direct gap within one spin lies at the zone-boundary point k = (0, 0, 1.5). r²SCAN puts the filled 5f levels of protactinium too high and the empty ones too low, so the real gap may be much wider than r²SCAN's. Here k is in the reciprocal axes of the conventional cell.", "With spin–orbit coupling it has no gap, as the valence and conduction bands, of both spins together, overlap by at least 0.05 eV."]}, "run_times": {"relaxation_and_ground_state": ["The learned potential PET-MAD, first guess at the structure, which DFT may not use (15 atoms): 17 s on 4 vCPUs (AMD EPYC).", "r²SCAN+rVV10 single point, 4 runs (15 atoms, spin-polarised): from 95 s (25 k-points, light settings) to 2.4 min (36 k-points, light settings) on 4 vCPUs (Intel Xeon), summing to 7.8 min.", "r²SCAN+rVV10 single point, 3 runs (spin-polarised): from 36 s (15 atoms, 128 k-points) to 51 s (15 atoms, 108 k-points) on 16 vCPUs, summing to 2.0 min.", "r²SCAN+rVV10 single point, 2 runs (30 atoms, 48 k-points, spin-polarised): 7.2 to 7.6 min each on 32 vCPUs (Intel Xeon).", "r²SCAN+rVV10 relaxation (15 atoms, 50 k-points, spin-polarised, 6 steps): 3.4 min on 16 vCPUs (Intel Xeon).", "r²SCAN+rVV10 relaxation (30 atoms, 18 k-points, spin-polarised, 2 steps): 16 min on 32 vCPUs (Intel Xeon).", "r²SCAN+rVV10 single point (15 atoms, 25 k-points, light settings): 17 s on 4 vCPUs (Intel Xeon).", "r²SCAN+rVV10 single point, 3 runs (30 atoms, spin-polarised): from 14 s (16 k-points, light settings) to 58 s (48 k-points) on 16 vCPUs (Intel Xeon), summing to 92 s.", "r²SCAN+rVV10 relaxation (30 atoms, 18 k-points, spin-polarised, 2 steps): 20 s on 16 vCPUs (AMD EPYC).", "r²SCAN+rVV10 single point with band energies, 4 runs (15 atoms, spin-polarised): from 42 s (25 k-points, bands at 9 k-points) to 2.9 min (108 k-points, bands at 31 k-points) on 16 vCPUs (Intel Xeon), summing to 5.6 min.", "r²SCAN+rVV10+SOC single point with band energies (15 atoms, 25 k-points, bands at 9 k-points): 38 s on 16 vCPUs (Intel Xeon).", "Together these used 20 vCPU-hours."]}}